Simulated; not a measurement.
{"formula": "RuIrF6", "space_group": "P312", "property": "effective masses", "method": {"name": "r²SCAN without spin–orbit coupling or phonons, as the bare bands' conductivity masses, averaged over each edge's carriers at 300 K", "program": "The DFT code and BoltzTraP2 26.3.1"}, "notes": ["A carrier's mass is the harmonic mean over directions.", "The distance to the next band is the least at one k-point, among the states within 0.1 eV of the edge.", "Spin–orbit coupling on its heavy atoms can change the masses markedly.", "The moments are held in their order, which a real crystal may have lost at 300 K. Another order, even of nearly the same energy, can halve or double a heavy mass.", "Values are capped at 50 mₑ. A heavier mass is only rough, and the interpolation's noise can make it far too light.", "The remaining notes are on the crystal's structure and ground state.", "With spin–orbit coupling a gap in r²SCAN is usually too narrow, so it needn't be nearer the real one than the gap without.", "The magnetic orders were compared without spin–orbit coupling, which is strong on Ru, and can change which is lowest.", "r²SCAN can choose the wrong magnetic order, or give one to a crystal that really has none."], "caution": "Some of these results are doubtful; see the notes after them.", "structure": {"cell": {"a": 4.882, "c": 4.582}, "sites": [["Ru", "1a", 0, 0, 0], ["Ir", "1d", "1/3", "2/3", 0.5], ["F", "6l", 0.3395, 0.0098, 0.2532]], "relaxed_in": "r²SCAN", "starting_structure": "a calculated one from the Alexandria database"}, "values": {"electron_mass_mₑ": 45, "electron_masses_by_direction_mₑ": {"in the ab plane": 30, "along c": "over 50"}, "electron_density_of_states_mass_mₑ": 27, "effective_density_of_conduction_states_at_300_K_per_cm3": 3.6e+21, "distance_to_the_next_conduction_band_of_its_spin_eV": 0.66, "hole_mass_mₑ": 6.9, "hole_masses_by_direction_mₑ": {"in the ab plane": 6.5, "along c": 7.7}, "hole_density_of_states_mass_mₑ": 9.4, "effective_density_of_valence_states_at_300_K_per_cm3": 7.2e+20, "distance_to_the_next_valence_band_of_its_spin_eV": 0.0}, "ground_state": {"method": "r²SCAN", "program": "dft", "energy_above_hull_meV_per_atom": 34, "magnetic_order": "antiferromagnetic"}, "notes_on_the_results": {"notes": ["Electrons: 30.2 mₑ in the ab plane and 7000 along c, with a harmonic mean of 45.2. Their density-of-states mass, with all bands and valleys, is 27.2 mₑ. At the edge's own wavevector, the next band of its spin lies 0.83 eV higher. Among the states within 0.1 eV of the edge, that vertical distance falls to about 0.66 eV.", "Two bands of one spin meet at the valence top, to within 5 meV.", "The gap of these bands, 0.72 eV, is well under HSE06's, 2.42, so their edges may be other states than the real ones, or have other shapes.", "The magnetic cell is twice as large as the crystal's primitive cell. That folds the bands, so the next band can be the same one, brought from another wavevector.", "The remaining notes are on the crystal's structure and ground state.", "Without a U, the gap in r²SCAN of a compound with moments on an open d shell can be several times too narrow."], "on_the_method": {"known_error": "We have no test on magnets or on bands as narrow as its electrons' and holes', whose masses depend strongly on the functional, and whose real carriers often hop as small polarons."}}, "run_times": {"this_property": ["r²SCAN single point with band energies, 5 runs (16 atoms, 256 k-points, spin-polarised): from 9 s (bands at 1 k-point) to 90 s (bands at 320 k-points) on 16 vCPUs, summing to 3.5 min.", "BoltzTraP2, band interpolation and Boltzmann transport (16 atoms, 12 bands, 108 irreducible k-points): 5 s on 4 vCPUs (AMD EPYC).", "Together these used 57 vCPU-minutes."]}}